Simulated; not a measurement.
{"step": "Ni(CH2CHCH2)2* → Ni(CH2CHCH2)(CH2CHCH)* + H*", "face": "NiSi₂(111)", "about": "Part of a network of reactions for the thermal atomic layer deposition of NiSi2 on itself. The slab was cut from the crystal at rev-vdW-DF2's lattice (a = 5.437 Å), and is 10.9 Å thick, with its lowest 50% of atoms held and Si outermost. In rev-vdW-DF2 it had the lowest surface energy of 18 endings of 9 low-index faces that aren't polar, each in its smallest cell, at chemical potentials midway between those of the film's equilibria with its two neighbouring solids. In rev-vdW-DF2's tests of this slab with Cl, CO and an adatom, a finer k-mesh than the energies' moved an energy of adsorption by up to 0.02 eV (2.5%), a wider cell (where the site was the same) by 0.009 eV (1.1%), and more held layers by 0.01 eV (1.2%), where the percentages are of those energies' mean size.", "method": "Plane-wave PAW DFT in our DFT code. rev-vdW-DF2 made the structures and vibrations, from starts that learned potentials proposed, and r²SCAN+rVV10, optB88-vdW and RPBE are single points on those structures. optB88-vdW is close kin to rev-vdW-DF2, so their agreement shows little, and RPBE has no dispersion, so it binds large fragments too weakly. A star marks what is adsorbed. Each fragment is alone in its cell on a clean face, where a film that grows is crowded and rough. Energies are electronic, with no zero-point energy unless they say so. The slab is Ni36Si72, with its lowest 54 atoms held, in a cell of 1.15 nm² by 27.5 Å, with a dipole correction. Its k-mesh is 2×2 shifted for structures and 3×3 shifted for energies, which are extrapolated from a Gaussian smearing of 0.2 eV. Each energy had a search for lower electronic states. rev-vdW-DF2's also tested for a magnet, and the other methods have spin only where it found one. Wavenumbers are with the slab held still, so by the reduced mass the stretch of a bond to one of its atoms is too low, by up to about half where that atom is much the lighter. Reactants and products are each at their lowest found, and apart, from runs that aren't among those timed here. For a metal complex that any cycle doses, a whole silane, H2, O2, O3 and N2O, that is only among the forms in which it lands from the gas. Free molecules and solids were relaxed in rev-vdW-DF2 too, in cells and meshes of their own, and each method has one cutoff for them and the slab. Atoms count as bonded within 1.22 times the sum of their covalent radii plus 0.1 Å, and hollows of different stacking aren't told apart.", "search": "The learned potential PET-MAD began 18 scans and 40 guesses with the bonds half made, and refined the lowest, which it also tried at 24 other places. Another learned potential climbed from 32 copies of the lowest tops. DFT tried 4 of the lowest paths, and a lower one may exist. Moves between sites and conformers are taken to be faster than the step. One calculator jumped between all these structures, which is the likely cause of any warning on its trajectory's energy.", "known_errors": ["Against 15 barriers of small molecules on Ru, Rh, Ir and NiAl, derived from measurements (three are those of functionals that match molecular beams, one of them RPBE), the mean absolute error was 0.41 eV (46% of the mean size) in rev-vdW-DF2, 0.50 (55%) in r²SCAN+rVV10, 0.35 (39%) in optB88-vdW and 0.16 (18%) in RPBE. On average rev-vdW-DF2 put the 7 from the gas 0.56 eV (77%) too low, the 5 splittings on the surface 0.29 eV (31%) too low and the 3 recombinations 0.28 eV (22%) too high. In rev-vdW-DF2, 29 differences between them of over 0.2 eV (0.87 on average) were 58% off, and 86% had the right sign. So rev-vdW-DF2 missed our pass mark (0.2 eV and 25%, with differences under 50% off and 85% right in sign). RPBE met it. Trends between faces are barely tested. No measured case had a halogen, a precursor or a large ligand, or was on Mo or a silicide.", "In all 26 whole reactions that were checked against tabulated enthalpies (of metal halides, carbonyls and RuO₄), all four methods put the way from the gaseous precursor to the film too far uphill, by a mean 1.6 to 1.9 eV a molecule (47% to 57% of the mean size). Their spread doesn't show this error, and how it's shared among the steps is unknown.", "A random 162 steps were searched again on PET-MAD alone, about three times as hard and from another seed. In rev-vdW-DF2 its top was over 0.1 eV lower (about 14% of a typical barrier) in 24, and that much higher in 11. Only 10 of the lower ones were converged saddles that lead to the products, and those were at most 0.5 eV lower.", "As a test of the program alone, VASP made r²SCAN+rVV10 single points on the same structures for 1099 steps of smaller fragments without spin. Its barriers differed from our DFT code's by a mean 0.004 eV (0.6% of their mean size), and by at most 0.03."], "outcome": "The top is a saddle that was converged on DFT's forces, with a negative curvature along its mode. DFT relaxations from its two sides gave the structures before and after it. Those could stop at 0.05 eV/Å, so either may be a shelf and no true minimum.", "top_above_the_reactants_eV": {"rev-vdW-DF2": 1.34, "r²SCAN+rVV10": 1.38, "optB88-vdW": 1.38, "RPBE": 1.41, "range": "0.07 eV, 5% of their mean size (0.04 eV without RPBE)"}, "top_above_the_free_molecule_eV": {"rev-vdW-DF2": -1.55, "r²SCAN+rVV10": -1.79, "optB88-vdW": -1.61, "RPBE": -0.11, "range": "1.68 eV, 133% of their mean size (0.24 eV without RPBE)", "signs": "agree"}, "reaction_energy_eV": {"rev-vdW-DF2": 0.16, "r²SCAN+rVV10": -0.01, "optB88-vdW": 0.17, "RPBE": 0.18, "range": "0.19 eV, 146% of their mean size (0.18 eV without RPBE)", "signs": "too near zero to tell"}, "rates": {"about": "By transition-state theory, at kT/h over the highest in free energy of the top and the two sides, with no tunnelling, diffusion or count of equivalent paths. Where two fragments meet, a constant is per site, and is to be multiplied by both coverages. The adsorbate's atoms vibrate harmonically on a rigid slab, with imaginary modes and those under 50 cm⁻¹ raised to that, which understates the entropy of what is loosely bound.", "°C": [200, 300, 400], "forward": {"rev-vdW-DF2_zero_point_change_to_the_top_eV": -0.2, "rev-vdW-DF2_prefactor_over_the_top_at_300_°C_per_s": "5.2e+12", "log10_rate_constant_per_s": {"rev-vdW-DF2": [0.5, 2.6, 4.2], "r²SCAN+rVV10": [0.0, 2.3, 3.9], "optB88-vdW": [0.1, 2.3, 3.9], "RPBE": [-0.3, 2.0, 3.7], "range": [0.8, 0.6, 0.5], "range_without_RPBE": [0.5, 0.3, 0.3]}}, "backward": {"rev-vdW-DF2_zero_point_change_to_the_top_eV": -0.08, "rev-vdW-DF2_prefactor_over_the_top_at_300_°C_per_s": "1.6e+13", "log10_rate_constant_per_s": {"rev-vdW-DF2": [1.4, 3.5, 5.0], "r²SCAN+rVV10": [-0.9, 1.6, 3.4], "optB88-vdW": [1.1, 3.3, 4.8], "RPBE": [0.9, 3.1, 4.6], "range": [2.3, 1.9, 1.6], "range_without_RPBE": [2.3, 1.9, 1.6]}}, "from_the_gas": {"about": "Of an ideal gas that is trapped at every collision, and then either leaves or takes this step, on 15 sites a nm².", "collisions_per_site_and_s_at_10_Pa": [6800.0, 6200.0, 5700.0], "log10_chance_per_collision": {"rev-vdW-DF2": [0.0, 0.0, 0.0], "r²SCAN+rVV10": [0.0, 0.0, 0.0], "optB88-vdW": [0.0, 0.0, 0.0], "RPBE": [-3.0, -3.3, -3.5], "range": [3.0, 3.3, 3.5], "range_without_RPBE": [0.0, 0.0, 0.0]}}}, "in_rev-vdW-DF2": {"apart": {"Ni(CH2CHCH2)2*": "Ni to 1 Ni and 2 Si; C to 1 Si (×2)", "Ni(CH2CHCH2)(CH2CHCH)*": "Ni to 1 Ni and 2 Si; C to 1 Si (×3)", "H*": "H to 1 Si"}, "along_the_path": {"before": {"eV_against_the_top_on_the_structures_mesh": -1.35, "parting_C2–H4_Å": 1.09, "bonded": "Ni to 1 Ni and 2 Si; C to 1 Si (×2)"}, "top": {"eV_against_the_top_on_the_structures_mesh": 0.0, "parting_C2–H4_Å": 1.62, "bonded": "Ni to 1 Ni and 2 Si; C to 1 Si (×3); H to 1 Si"}, "after": {"eV_against_the_top_on_the_structures_mesh": -0.99, "parting_C2–H4_Å": 3.49, "bonded": "Ni to 1 Ni and 2 Si; C to 1 Si (×3); H to 1 Si"}}, "at_the_top": {"bonds_to_the_slab_Å": {"Ni1–Si(s)": [2.29, 2.4], "Ni1–Ni(s)": [2.53], "C2–Si(s)": [1.95], "H4–Si(s)": [1.73], "C7–Si(s)": [1.92], "C10–Si(s)": [1.93]}, "own_bonds_Å": {"Ni1–C2": 2.33, "Ni1–C5": 2.11, "C2–C5": 1.43, "C5–C7": 1.51, "Ni1–C13": 2.22, "C10–C13": 1.49, "Ni1–C15": 2.08, "C13–C15": 1.39}, "bader_charge_e": -1.95, "bader_charges_e": {"Ni1": 0.18, "C2": -0.67, "C5": -0.08, "C7": -0.62, "C10": -0.59, "C13": -0.07, "C15": -0.12}, "work_function_eV": {"clean": 4.74, "with_it": 4.07}, "d_band_centre_of_the_bonded_atoms_when_clean_eV": -2.67, "largest_move_of_a_slab_atom_Å": 0.26, "wavenumbers_cm-1": "1151i 63 77 109 138 143 168 181 218 270 307 353 363 405 447 501 514 580 682 688 699 760 829 867 882 896 924 928 1012 1080 1084 1096 1105 1167 1189 1243 1244 1337 1363 1376 1391 1502 2858 2926 2929 2935 2954 2980 3027 3041 3111", "structure_Å": "Ni1 0.00 0.00 1.42; C2 0.03 -2.30 1.83; H3 0.81 -2.56 2.56; H4 -0.51 -3.76 1.39; C5 -1.05 -1.55 2.38; H6 -1.01 -1.42 3.48; C7 -2.49 -1.57 1.91; H8 -3.00 -2.45 2.36; H9 -3.03 -0.68 2.28; C10 2.73 1.63 2.02; H11 2.55 2.68 2.31; H12 3.74 1.34 2.36; C13 1.72 0.71 2.63; H14 2.08 -0.29 2.89; C15 0.48 1.12 3.10; H16 0.20 2.18 3.02; H17 -0.06 0.54 3.85; Ni(s) -0.91 -0.56 -0.87; Si(s) 0.83 -1.83 0.11; Si(s) -0.90 1.61 0.06; Si(s) -0.88 -4.90 0.14; Si(s) -2.79 -1.67 0.02; Si(s) 2.87 1.63 0.09"}}, "run_times": ["a search for a fragment's poses with the learned potential PET-MAD (125 atoms): 778 s on 16 vCPUs (AMD EPYC).", "a search for a step's saddles with the learned potential PET-MAD (125 atoms): 777 s on 16 vCPUs (AMD EPYC).", "rev-vdW-DF2 search for a saddle and its ends in our DFT code, with the learned potential PET-MAD choosing the steps, 2 runs (125 atoms): 692 to 1,223 s each on 16 vCPUs (AMD EPYC).", "rev-vdW-DF2 relaxation of a slab in our DFT code (108 atoms): 33 s on 16 vCPUs (AMD EPYC).", "rev-vdW-DF2 single point on a slab in our DFT code, with a search for lower electronic states, 3 runs (108 to 125 atoms): 26 to 308 s each on 16 vCPUs (AMD EPYC).", "r²SCAN+rVV10 single point on a slab in our DFT code, with a search for lower electronic states, 2 runs (108 to 125 atoms): 128 to 220 s each on 16 vCPUs (AMD EPYC).", "optB88-vdW single point on a slab in our DFT code, with a search for lower electronic states, 2 runs (108 to 125 atoms): 47 to 49 s each on 16 vCPUs (AMD EPYC).", "RPBE single point on a slab in our DFT code, with a search for lower electronic states, 2 runs (108 to 125 atoms): 40 to 45 s each on 16 vCPUs (AMD EPYC).", "searches for saddles and their ends with a learned potential, and not DFT (125 atoms): 26 s on one shared H100.", "rev-vdW-DF2 force constants of an adsorbate by finite differences in our DFT code, 3 runs (125 atoms): 465 to 1,531 s each on 16 vCPUs (AMD EPYC, Intel Xeon)."]}